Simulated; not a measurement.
{"formula": "Sc8Zn", "space_group": "I4/mmm", "property": "orbital make-up of the electronic states", "method": {"name": "r²SCAN, with Löwdin's projections of the states", "program": "our DFT code", "known_error": "In our tests on 61 crystals, our DFT code and VASP agreed within 0.05 eV on a centre and 1 point on a share nine times in ten, but another choice of orbitals often changes a share by 10 to 60% of itself, and typically moves a centre by 0.1 eV, or by 0.3 for an early metal's d and 0.7 for a metal's p."}, "notes": ["Our DFT code projects the states on free atoms' orbitals, made orthogonal by Löwdin's method, and our own script averages over energy, so counts and shares are approximate.", "A shell's centre is the mean energy of the middle 80% of its filled states, over all its element's atoms, and its marks are the means around their 10% and 90% points. Its count includes its share of the bonds, so a formally empty shell has one too.", "In our tests against measurement (in arXiv:1505.05245 and arXiv:2007.11150), r²SCAN put the d states of Zn and Cd 1.6 to 3.2 eV too high.", "Energies are from the Fermi level, and states are counted down to −17 eV. A shell may have gaps between its marks, so its centre is a mean and needn't be a level. Weight in a distant band can pull a mark far out, and the centre too.", "Densities of states are of both spins, and are converged to about 5%, except beside narrow peaks and in dips. Those at the Fermi level are averaged over about 0.1 eV, so beside a steep edge they take in its tail.", "The rest of the states lies in shells that aren't named, such as most elements' outer s, or in no orbital, as between the atoms. Most metals' empty p shells aren't projected on, so their neighbours' counts and shares take in part of that weight.", "The d shell of Sc is wide enough to take in part of the neighbours' states, so its weight in the filled states and at the Fermi level can be too high.", "The remaining notes are on the crystal's structure and ground state.", "r²SCAN can give a metal moments that are too large, or that the real one lacks, and can choose the wrong order."], "caution": "The crystal's structure or ground state is in some doubt; see the notes after the results.", "values": {"filled_shells": {"Sc 3d": {"electrons_per_atom": 1.9, "centre_eV": -0.87, "lower_mark_eV": -2.3, "upper_mark_eV": -0.2}, "Zn 3d": {"electrons_per_atom": 10.0, "centre_eV": -6.71, "lower_mark_eV": -6.8, "upper_mark_eV": -6.7}}, "states_at_the_fermi_level_per_eV_per_atom": 1.13, "mean_states_per_eV_per_atom_in_ranges_from_the_fermi_level": {"−1.5 to 0 eV": 1.12, "−0.3 to 0 eV": 1.36, "0 to 0.3 eV": 1.07, "0 to 1.5 eV": 1.43}, "shares_at_the_fermi_level_percent": {"Sc 3d": 86, "the rest": 14}, "states_at_the_fermi_level_per_eV_per_atom_of_its_element": {"Sc 3d": 1.1, "Zn 3d": 0.013}}, "structure": {"cell": {"a": 9.68, "c": 4.543}, "sites": [["Sc", "8h", 0.3394, 0.3394, 0], ["Sc", "8i", 0.3296, 0, 0], ["Zn", "2a", 0, 0, 0]], "relaxed_in": "r²SCAN", "starting_structure": "a calculated one from the Alexandria database"}, "ground_state": {"method": "r²SCAN", "program": "our DFT code", "energy_above_hull_meV_per_atom": 124, "magnetic_order": "ferrimagnetic", "kind_of_order_is_decided_in_this_method": false}, "notes_on_the_results": {"notes": ["Within 1.5 eV of the Fermi level the density of states, per eV and atom and averaged over about 0.1 eV, is highest (1.75) at +1.45 eV. Within 1.5 eV of the Fermi level it is lowest (0.62) at −1.45 eV.", "The remaining notes are on the crystal's structure and ground state.", "The magnetic order is undecided, since the lowest states are too close to rank with confidence.", "In its magnetic order, a distortion shifts atoms by up to 0.01 Å, which is averaged out in the structure that is given."]}, "run_times": {"this_property": ["Our DFT code, r²SCAN single point with density of states (18 atoms, 128 k-points, 735-point k-mesh for the density of states, spin-polarised): 7.6 min on 16 vCPUs (Intel Xeon).", "Our DFT code, r²SCAN single point with density of states (18 atoms, 432 k-points, 735-point k-mesh for the density of states, spin-polarised): 6.2 min on 32 vCPUs (Intel Xeon).", "Our DFT code, r²SCAN single point with density of states, with its SCF unconverged (18 atoms, 432 k-points, 735-point k-mesh for the density of states, spin-polarised): 7.1 min on 16 vCPUs (Intel Xeon).", "Together these used 7.2 vCPU-hours."]}}